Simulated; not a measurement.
{"formula": "Mg2Pd3Au4", "space_group": "C2/m", "property": "electric field gradients and quadrupole couplings", "method": {"name": "r²SCAN", "program": "our DFT code", "known_error": "These runs use's own PAW data, which differ from the ground state's."}, "notes": ["The gradients are for atoms at rest. Vzz is the tensor's principal value of largest size. A coupling is the size of eQVzz/h, for the isotope's tabulated quadrupole moment Q (Stone, IAEA, INDC(NDS)-0833, 2021). A site's number counts its element's sites in the structure's order.", "Spin–orbit coupling is left out, which can move the gradients at and beside Au. In our tests it moved some heavy elements' by next to nothing, and Bi's in Bi₂Se₃ by over half."], "caution": "Some of these results are doubtful; see the notes after them.", "values": {"sites": {"Mg": {"Vzz_1e21_V_per_m2": -0.42, "asymmetry": 0.7, "isotope": "25Mg", "quadrupole_coupling_size_MHz": 2.01, "highest_NQR_line_MHz": 0.559}, "Pd1": {"Vzz_1e21_V_per_m2": -5.9, "asymmetry": 0.27, "isotope": "105Pd", "quadrupole_coupling_size_MHz": 94.1, "highest_NQR_line_MHz": 27.8}, "Pd2": {"Vzz_1e21_V_per_m2": 3.72, "asymmetry": 0.75, "isotope": "105Pd", "quadrupole_coupling_size_MHz": 59.4, "highest_NQR_line_MHz": 16.4}, "Au1": {"Vzz_1e21_V_per_m2": -10.7, "asymmetry": 0.59, "Vzz_axis": "at 80° to its shortest bond (to Mg)", "isotope": "197Au", "quadrupole_coupling_size_MHz": 141, "highest_NQR_line_MHz": 74.7}, "Au2": {"Vzz_1e21_V_per_m2": -5.61, "asymmetry": 0.45, "Vzz_axis": "along b", "isotope": "197Au", "quadrupole_coupling_size_MHz": 74.2, "highest_NQR_line_MHz": 38.3}}}, "structure": {"cell": {"a": 12.259, "b": 3.976, "c": 6.376, "beta": 108.76}, "sites": [["Mg", "4i", 0.3454, 0, 0.0058], ["Pd", "2a", 0, 0, 0], ["Pd", "4i", 0.1144, 0, 0.6757], ["Au", "4i", 0.2224, 0, 0.3169], ["Au", "4i", 0.4445, 0, 0.6651]], "relaxed_in": "r²SCAN", "starting_structure": "a calculated one from the Alexandria database"}, "ground_state": {"method": "r²SCAN", "program": "our DFT code", "energy_above_hull_meV_per_atom": 64, "magnetic_order": "none"}, "notes_on_the_results": {"notes": ["By Löwdin's projections in our DFT code, Au1's d orbitals hold 9.78 electrons, and dxy + dx²−y² − (dxz + dyz)/2 − dz² is +0.01, with z along the axis of Vzz; Au2's d orbitals hold 9.77 electrons, and dxy + dx²−y² − (dxz + dyz)/2 − dz² is 0.00, with z along the axis of Vzz. These counts move charge from anions to cations, so they compare only between sites with like neighbours, and to about 0.03 electron. A positive imbalance makes Vzz more positive, but uneven p orbitals, which aren't counted, often outweigh it.", "The gradient at Pd1 and Pd2 is what is left of large parts that cancel. In our repeats of gradients over 0.3 × 10²¹ V/m² that passed our other checks, our DFT code's and VASP's sizes differed by over a quarter at 3 of 36 sites of Pd.", "The gradient at Au1 and Au2 is less sure than the known error says. Those of linear gold(I) were 11 to 38% too small, and those of square-planar gold(III) up to 1.9 mm/s off, most of all where the measured one is near zero.", "At Mg, Pd1 and Pd2, a coarser mesh of k-points may change the gradient by up to a quarter, or by 0.04 × 10²¹ V/m² where it is small."]}, "run_times": {"this_property": ["Our DFT code, r²SCAN single point with electric field gradients (9 atoms, 3,087 k-points): 2.0 min on 16 vCPUs (Intel Xeon).", "Our DFT code, r²SCAN single point with electric field gradients on a coarser k-mesh as a check (9 atoms, 1,440 k-points): 1.7 min on 4 vCPUs (Intel Xeon).", "Our DFT code, r²SCAN single point (9 atoms, 640 k-points): 21 s on 16 vCPUs (Intel Xeon).", "Together these used 44 vCPU-minutes."]}}